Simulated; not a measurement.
{"formula": "Ca2Pd2Bi3", "space_group": "C2/m", "property": "orbital make-up of the electronic states", "method": {"name": "r²SCAN+rVV10, with Löwdin's projections of the states", "program": "our DFT code", "known_error": "In our tests on 61 crystals, our DFT code and VASP agreed within 0.05 eV on a centre and 1 point on a share nine times in ten, but another choice of orbitals often changes a share by 10 to 60% of itself, and typically moves a centre by 0.1 eV, or by 0.3 for an early metal's d and 0.7 for a metal's p."}, "notes": ["Our DFT code projects the states on free atoms' orbitals, made orthogonal by Löwdin's method, and our own script averages over energy, so counts and shares are approximate.", "A shell's centre is the mean energy of the middle 80% of its filled states, over all its element's atoms, and its marks are the means around their 10% and 90% points. Its count includes its share of the bonds, so a formally empty shell has one too.", "Energies are from the Fermi level, and states are counted down to −12 eV, or −17 for Bi 6s and Bi 6p. A shell may have gaps between its marks, so its centre is a mean and needn't be a level. Weight in a distant band can pull a mark far out, and the centre too.", "Densities of states are of both spins, and are converged to about 5%, except beside narrow peaks and in dips. Those at the Fermi level are averaged over about 0.1 eV, so beside a steep edge they take in its tail.", "The rest of the states lies in shells that aren't named, such as most elements' outer s, or in no orbital, as between the atoms. Most metals' empty p shells aren't projected on, so their neighbours' counts and shares take in part of that weight.", "The empty d shell of Ca is projected on for the shares, and not for the counts.", "The d shell of Ca is wide enough to take in part of the neighbours' states, so its weight at the Fermi level can be too high.", "These states are calculated without spin–orbit coupling, which would split Bi 6p."], "structure": {"cell": {"a": 11.062, "b": 4.356, "c": 7.87, "beta": 110.23}, "sites": [["Ca", "4i", 0.3495, 0, 0.1957], ["Pd", "4i", 0.349, 0, 0.7676], ["Bi", "2a", 0, 0, 0], ["Bi", "4i", 0.1249, 0, 0.453]], "relaxed_in": "r²SCAN+rVV10", "starting_structure": "a calculated one from the Alexandria database"}, "values": {"filled_shells": {"Pd 4d": {"electrons_per_atom": 9.5, "centre_eV": -3.0, "lower_mark_eV": -4.2, "upper_mark_eV": -1.7}, "Bi 6s": {"electrons_per_atom": 1.8, "centre_eV": -11.04, "lower_mark_eV": -12.6, "upper_mark_eV": -4.9}, "Bi 6p": {"electrons_per_atom": 3.6, "centre_eV": -3.07, "lower_mark_eV": -5.6, "upper_mark_eV": -0.6}}, "states_at_the_fermi_level_per_eV_per_atom": 0.44, "mean_states_per_eV_per_atom_in_ranges_from_the_fermi_level": {"−1.5 to 0 eV": 0.51, "−0.3 to 0 eV": 0.49, "0 to 0.3 eV": 0.42, "0 to 1.5 eV": 0.42}, "shares_at_the_fermi_level_percent": {"Bi 6p": 43, "Ca 3d": 24, "Pd 4d": 13, "Bi 6s": 5, "the rest": 15}, "states_at_the_fermi_level_per_eV_per_atom_of_its_element": {"Ca 3d": 0.37, "Pd 4d": 0.2, "Bi 6s": 0.047, "Bi 6p": 0.44}}, "ground_state": {"method": "r²SCAN+rVV10", "program": "our DFT code", "energy_above_hull_meV_per_atom": 131, "magnetic_order": "none"}, "notes_on_the_results": {"notes": ["Within 1.5 eV of the Fermi level the density of states, per eV and atom and averaged over about 0.1 eV, is highest (0.81) at the lower end of that range. Within 1.5 eV of the Fermi level it is lowest (0.31) at +0.80 eV."]}, "run_times": {"this_property": ["Our DFT code, r²SCAN+rVV10 single point with density of states, 2 runs (7 atoms, 405 k-points, 2,304-point k-mesh for the density of states): 34 to 59 s each on 16 vCPUs.", "Of these, the runs added for the analysis of the shells (methods run: r²SCAN+rVV10) used 16 vCPU-minutes.", "Of these, the runs added for the analysis of the Fermi level (methods run: r²SCAN+rVV10) used 9.1 vCPU-minutes.", "A calculation may also rest on runs that weren't added for it."]}}